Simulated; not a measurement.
{"formula": "La3PuO7", "space_group": "Cmcm", "property": "orbital make-up of the electronic states", "method": {"name": "r²SCAN+U (U = 1 eV on Pu), with Löwdin's projections of the states", "program": "dft", "known_error": "We haven't tested it with a U on an f shell, and without a U another choice of orbitals often changes a share by 10 to 60% of itself, and typically moves a centre by 0.1 eV, or by 0.3 for an early metal's d and 0.7 for a metal's p."}, "notes": ["The DFT code projects the states on free atoms' orbitals, made orthogonal by Löwdin's method, and our own script averages over energy, so counts and shares are approximate.", "A shell's centre is the mean energy of the middle 80% of its filled states, over all its element's atoms, and its marks are the means around their 10% and 90% points. Its count includes its share of the bonds, so a formally empty shell has one too.", "What a shell has below the lowest energy that is counted, as in the 2s bands of N, O and F, is left out, so its count can be short.", "Energies are from the valence-band top, and states are counted down to −12 eV. A shell may have gaps between its marks, so its centre is a mean and needn't be a level. Weight in a distant band can pull a mark far out, and the centre too.", "The U lowers the filled states of the shell that it acts on and raises the empty ones, so these figures depend on its size.", "In reality the 5f states of Pu are much changed by spin–orbit coupling and by correlation, which are left out, so their figures are only a rough guide.", "The shares of the highest filled and the lowest empty state are means over any states that are degenerate with them. Those within 0.3 eV can differ, since a flatter band nearby can outweigh that state.", "The rest of the states lies in shells that aren't named, such as most elements' outer s, or in no orbital, as between the atoms. Most metals' empty p shells aren't projected on, so their neighbours' counts and shares take in part of that weight.", "The d shells of La and Pu are wide enough to take in part of the neighbours' states, so their weight in the filled states can be too high.", "The f shell of La is empty in the free atom, so its count is mixed in from other states, and its weight in the filled states depends much on the projection.", "The remaining notes are on the crystal's structure and ground state.", "r²SCAN+U can choose the wrong magnetic order, or give one to a crystal that really has none."], "caution": "The crystal's structure or ground state is in some doubt; see the notes after the results.", "values": {"filled_shells": {"La 5d": {"electrons_per_atom": 1.1, "centre_eV": -2.42, "lower_mark_eV": -3.5, "upper_mark_eV": -1.2}, "La 4f": {"electrons_per_atom": 0.2, "centre_eV": -1.4, "lower_mark_eV": -2.8, "upper_mark_eV": -0.6}, "Pu 6d": {"electrons_per_atom": 1.5, "centre_eV": -3.33, "lower_mark_eV": -4.1, "upper_mark_eV": -2.2}, "Pu 5f": {"electrons_per_atom": 4.6, "centre_eV": -1.66, "lower_mark_eV": -3.1, "upper_mark_eV": -0.3}, "O 2p": {"electrons_per_atom": 4.7, "centre_eV": -2.1, "lower_mark_eV": -3.5, "upper_mark_eV": -0.8}}, "shares_within_0.3_eV_of_the_valence_band_top_percent": {"O 2p": 47, "Pu 5f": 46, "La 5d": 2, "La 4f": 1, "the rest": 3}, "shares_within_0.3_eV_of_the_conduction_band_bottom_percent": {"Pu 5f": 88, "O 2p": 8, "La 5d": 1, "the rest": 2}, "shares_of_the_highest_filled_state_percent": {"O 2p": 49, "Pu 5f": 45, "La 4f": 1, "La 5d": 1, "the rest": 3}, "shares_of_the_lowest_empty_state_percent": {"Pu 5f": 96, "O 2p": 2, "La 5d": 1, "the rest": 1}, "other_spins_edge_below_the_valence_band_top_eV": 0.35, "other_spins_edge_above_the_conduction_band_bottom_eV": 0.43, "top_and_bottom_have_opposite_spins": false}, "structure": {"cell": {"a": 7.86, "b": 11.24, "c": 8.037}, "sites": [["La", "4a", 0, 0, 0], ["La", "8g", 0.2342, 0.2648, 0.25], ["Pu", "4b", 0, 0.5, 0], ["O", "4c", 0, 0.1343, 0.25], ["O", "4c", 0, 0.4221, 0.25], ["O", "4c", 0, 0.8711, 0.25], ["O", "16h", 0.2014, 0.3772, 0.5278]], "relaxed_in": "r²SCAN+U (U = 1 eV on Pu)", "starting_structure": "a calculated one from the Alexandria database"}, "ground_state": {"method": "r²SCAN+U", "program": "dft", "energy_above_hull_meV_per_atom": 0, "magnetic_order": "ferromagnetic", "kind_of_order_is_decided_in_this_method": false}, "notes_on_the_results": {"notes": ["The remaining notes are on the crystal's structure and ground state.", "The ground state's moments on plutonium are the spins alone, without the orbital moments that spin–orbit coupling brings. The real moments on plutonium, and their order, may be quite different, or they may vanish.", "The magnetic order is undecided, since the lowest states are too close to rank with confidence.", "The gap depends on the order: in r²SCAN+U and on the same k-points, another state, with opposed spins and no net moment, has a gap that is 0.07 eV wider.", "The electrons with a U may settle in several states, and this is the lowest that a search found in this cell."]}, "run_times": {"this_property": ["r²SCAN+U single point with density of states (22 atoms, 48 k-points, 567-point k-mesh for the density of states, spin-polarised): 3.0 min on 16 vCPUs (Intel Xeon)."]}}